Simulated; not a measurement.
{"property": "core-level binding energies and their shifts (XPS)", "surface": "bare Co(0001)", "species": "MeSO3H (methanesulfonic acid), after a reaction on the surface. It is split into CH3O2S (bonded to the surface's Co) and OH (bonded to the surface's Co). Within the adsorbate 1 S–O bond opened.", "structure_from": "r²SCAN+rVV10 in our DFT code relaxed it, after a search with a learned potential. That search was for the whole adsorbate and met this product on the way, so other products may lie lower, and the barrier to it wasn't calculated. In that functional it lies at -2.61 eV from the clean slab and the free adsorbate.", "series": ["Core levels of the products of the adsorption of MeSO3H on the close-packed faces of bare metals, changing the metal", "Core levels of the products of the adsorption of MeSO3H on the metals, nitrides and oxides that meet in selective deposition, changing the surface"], "slab": "The slab was cut from the bulk crystal, with 4 atomic layers. The lowest 2 are held at the bulk's places. Here its cell has 64 Co, C, S, 3 O and 4 H in all, on 0.84 nm², which makes 1.19 of the added species per nm².", "definition": "A binding energy is the energy that takes one electron out of that atom's core shell, with the other electrons relaxed and the nuclei held, as in the main line of an X-ray photoelectron spectrum (XPS). It counts from the Fermi level. For a shift from a gas, the clean face's work function is added. A shift is this line less the other, so that a positive one is a higher binding energy. Its initial-state part is the change in the depth of the shell's Kohn–Sham level without a hole, and its final-state part is the rest, which is negative where the hole is better screened. Satellites, multiplets and vibrations are left out.", "method": "Plane-wave PAW DFT in VASP 6.6.1, in r²SCAN, RPBE and PBEsol, all on that one structure, with a cutoff of 450 eV, real-space projectors, Gaussian smearing of 0.15 eV, a shifted 3×3 mesh, and the Coulomb kernel cut off across the vacuum. The PAW files are Co, C, S_GW, O and H. Each energy is the difference of two self-consistent total energies, with and without the hole (ΔSCF). The hole is spherical and has no spin, and the rest of the core is frozen. The runs are spin-polarised, with a free moment. The electron goes to the Fermi level. Our own classical correction, for a charge and its mirror image with the calculated dipole, takes out the repulsion of the hole's periodic images. Charges are Bader's, from critic2, and count the hole's own. They're only a rough guide to a shift, since a hole makes its atom's basin swell, and the border between two atoms of one element moves easily. So a species' gain of Bader electrons overstates what the hole draws from the slab, most of all where its atom is bonded to the surface. A bond here is a distance within about 0.4 Å of the sum of two covalent radii.", "scale": "The calculation gives only differences, so each functional is made to match one measured line of each element, which no shift depends on: S 2p3/2 at 170.2 eV in H2S gas (as given by Jolly, 1980); O 1s at 539.9 eV in H2O gas (as given by Ozaki et al., 2016); C 1s at 290.84 eV in CH4 gas (as given by Wang and Chong, 2025); Co 2p3/2 at 778.06 eV from the Fermi level in CoTe₂ (as given by Shelke et al., 2025).", "known_errors": "Our lab check was on faces of metals, clean and with atoms or small molecules. r²SCAN missed 19 measured shifts of the substrate's own top atoms by 0.07 eV on average, or 20% of their mean size (RPBE by 0.06 eV and PBEsol by 0.06 eV), and by 0.1 at most, and had the right sign in 15 of the 15 of 0.2 eV or more. It missed 34 binding energies by 0.20 eV on average, or 0.05% (RPBE by 0.26 eV and PBEsol by 0.27 eV), and by 0.7 at most. In a change of those from one species or surface to another it missed by 0.29 eV, or 23% of the changes' mean size. That met our own marks. It had no case like this one, with such a species on this sort of substrate, so these values' errors may be larger. The scale of Co is set in a metallic crystal, and carries over to other materials less well. On such scales r²SCAN's binding energies of gases were off from measurements by -0.1 to +0.1 eV for Sn, -1.2 to -0.3 eV for Ti, -1.1 to -0.3 eV for Cr, +0.3 to +0.4 eV for Fe and +0.2 to +0.9 eV for Co (at most 0.3%), and no other element was tested. A distance between such a line and another element's has that error too, and shifts between like compounds should be surer. On the molecules by which we chose the PAW files, r²SCAN's shifts differed on average from those of all-electron PySCF, whose whole core relaxes, by 0.29 eV for S (6%; 6 molecules; 0.05 eV in the final-state part alone), 0.03 eV for O (2%; 8 molecules; 0.05 eV in the final-state part alone), 0.05 eV for C (1%; 10 molecules; 0.03 eV in the final-state part alone) and 0.04 eV for Co (5%; 2 molecules; 0.17 eV in the final-state part alone). In tests on Al, Cu or Ru, a line moved by 0.02 eV on average and 0.07 at most with the holes twice as far apart, at the same coverage (6 holes, in PBEsol); by 0.01 eV on average and 0.02 at most with a finer k-mesh (6 holes, in PBEsol); by 0.04 eV on average and 0.14 at most with a cutoff of 600 eV and exact projectors (6 holes, in r²SCAN). At the top of a tall species the holes' distance moved one by 0.11 eV. No thicker slab of a metal was tested. No shift of a surface species from a free molecule was checked against measurements, and such a one also has the error of the face's vacuum level. The lines are for this coverage, and include the field of the species in the other cells. In three PBEsol tests outside metals, a quarter of the coverage moved a line by 0.14 to 0.37 eV, or 14 to 27% of the species' change to the vacuum level. A line also depends on its structure: bonds 0.02 Å shorter moved one molecule's Hf 4f by 0.22 eV.", "substrate": {"about": "Its own lines are of a hole in a supercell of 36 atoms of the bulk crystal, at the slab's calculated lattice. The scales' crystals have lattices of their own, so even a pure metal's line can differ a little from the one that sets its scale.", "binding_energy_eV": {"Co 2p3/2": {"r²SCAN": 778.42, "RPBE": 778.29, "PBEsol": 778.35}}, "clean_face's_work_function_eV": {"r²SCAN": 5.01, "RPBE": 4.78, "PBEsol": 5.1}, "work_function_with_the_species_in_r²SCAN_eV": 4.02}, "lines": [{"line": "S 2p3/2", "atom": "S1", "which_is": "S in CH3O2S, bonded to 2 O and C, and to Co of the surface", "atoms_like_it_with_itself": 1, "bond_lengths_ang": {"O": [1.5, 1.56], "C": [1.79], "surface Co": [2.11]}, "height_over_the_clean_face's_outermost_heavy_atom_ang": 1.9, "binding_energy_eV": {"r²SCAN": 166.14, "RPBE": 166.02, "PBEsol": 165.98}, "shifts": [{"from": "free MeSO3H's S bonded to 3 O and C", "eV": {"r²SCAN": -3.72, "RPBE": -3.72, "PBEsol": -3.46}, "initial-state_part_in_r²SCAN_eV": -0.47, "final-state_part_in_r²SCAN_eV": -3.25}], "in_r²SCAN": {"bader_charge_without_and_with_the_hole_e": [1.81, 1.15], "species'_gain_of_bader_electrons_with_the_hole": 0.73, "correction_for_the_hole's_images_already_included_eV": -0.02}}, {"line": "O 1s", "atom": "O2", "which_is": "O in OH, bonded to H, and to 3 Co of the surface", "atoms_like_it_with_itself": 1, "bond_lengths_ang": {"H": [0.96], "surface Co": [1.99, 1.99, 2.01]}, "height_over_the_clean_face's_outermost_heavy_atom_ang": 1.4, "binding_energy_eV": {"r²SCAN": 531.62, "RPBE": 531.61, "PBEsol": 531.75}, "shifts": [{"from": "free MeSO3H's O bonded to H and S", "eV": {"r²SCAN": -3.67, "RPBE": -3.72, "PBEsol": -3.4}, "initial-state_part_in_r²SCAN_eV": -0.09, "final-state_part_in_r²SCAN_eV": -3.58}], "in_r²SCAN": {"bader_charge_without_and_with_the_hole_e": [-1.27, -0.86], "species'_gain_of_bader_electrons_with_the_hole": 0.5, "correction_for_the_hole's_images_already_included_eV": 0.0}}, {"line": "C 1s", "atom": "C3", "which_is": "C in CH3O2S, bonded to 3 H and S", "atoms_like_it_with_itself": 1, "bond_lengths_ang": {"H": [1.09, 1.09, 1.09], "S": [1.79]}, "height_over_the_clean_face's_outermost_heavy_atom_ang": 3.5, "binding_energy_eV": {"r²SCAN": 285.19, "RPBE": 285.17, "PBEsol": 285.14}, "shifts": [{"from": "free MeSO3H's C bonded to 3 H and S", "eV": {"r²SCAN": -1.93, "RPBE": -2.06, "PBEsol": -1.86}, "initial-state_part_in_r²SCAN_eV": 0.49, "final-state_part_in_r²SCAN_eV": -2.42}], "in_r²SCAN": {"bader_charge_without_and_with_the_hole_e": [-0.18, -1.14], "species'_gain_of_bader_electrons_with_the_hole": 0.58, "correction_for_the_hole's_images_already_included_eV": -0.11}}, {"line": "O 1s", "atom": "O4", "which_is": "O in CH3O2S, bonded to S, and to 2 Co of the surface", "atoms_like_it_with_itself": 1, "bond_lengths_ang": {"S": [1.56], "surface Co": [2.09, 2.25]}, "height_over_the_clean_face's_outermost_heavy_atom_ang": 1.9, "binding_energy_eV": {"r²SCAN": 531.05, "RPBE": 531.03, "PBEsol": 531.18}, "shifts": [{"from": "free MeSO3H's O bonded to S", "eV": {"RPBE": -2.51, "PBEsol": -2.24}, "initial-state_part_in_r²SCAN_eV": 1.33, "final-state_part_in_r²SCAN_eV": -3.71}], "in_r²SCAN": {"bader_charge_without_and_with_the_hole_e": [-1.25, -0.79], "species'_gain_of_bader_electrons_with_the_hole": 0.6, "correction_for_the_hole's_images_already_included_eV": -0.03}}, {"line": "O 1s", "atom": "O5", "which_is": "O in CH3O2S, bonded to S, and to Co of the surface", "atoms_like_it_with_itself": 1, "bond_lengths_ang": {"S": [1.5], "surface Co": [2.19]}, "height_over_the_clean_face's_outermost_heavy_atom_ang": 2.3, "binding_energy_eV": {"r²SCAN": 530.87, "RPBE": 530.86, "PBEsol": 530.98}, "shifts": [{"from": "free MeSO3H's O bonded to S", "eV": {"r²SCAN": -2.56, "RPBE": -2.68, "PBEsol": -2.43}, "initial-state_part_in_r²SCAN_eV": 0.85, "final-state_part_in_r²SCAN_eV": -3.41}], "in_r²SCAN": {"bader_charge_without_and_with_the_hole_e": [-1.28, -0.79], "species'_gain_of_bader_electrons_with_the_hole": 0.61, "correction_for_the_hole's_images_already_included_eV": -0.03}}, {"line": "Co 2p3/2", "atom": "Co6", "which_is": "surface Co bonded to 9 Co, and to O of the species", "atoms_like_it_with_itself": 6, "bond_lengths_ang": {"Co": "2.46 to 2.52", "species O": [2.19]}, "height_over_the_clean_face's_outermost_heavy_atom_ang": 0.2, "doubt": "The atom has a moment, so its measured line is split by the hole's spin, and this is only about the mean of those parts.", "binding_energy_eV": {"r²SCAN": 778.28, "RPBE": 778.1, "PBEsol": 778.16}, "shifts": [{"from": "the substrate's own line", "eV": {"r²SCAN": -0.14, "RPBE": -0.19, "PBEsol": -0.19}, "initial-state_part_in_r²SCAN_eV": -0.14, "final-state_part_in_r²SCAN_eV": 0.0}], "in_r²SCAN": {"bader_charge_without_and_with_the_hole_e": [0.2, 0.08], "moment_without_and_with_the_hole_muB": [1.93, 0.59], "range_of_the_like_atoms'_initial-state_shifts_from_this_one_eV": [-0.06, 0.04], "correction_for_the_hole's_images_already_included_eV": 0.0}}, {"line": "Co 2p3/2", "atom": "Co7", "which_is": "surface Co bonded to 9 Co, and to S of the species", "atoms_like_it_with_itself": 1, "bond_lengths_ang": {"Co": "2.36 to 2.61", "species S": [2.11]}, "height_over_the_clean_face's_outermost_heavy_atom_ang": 0.0, "doubt": "The atom has a moment, so its measured line is split by the hole's spin, and this is only about the mean of those parts.", "binding_energy_eV": {"r²SCAN": 778.32, "RPBE": 778.23, "PBEsol": 778.28}, "shifts": [{"from": "the substrate's own line", "eV": {"r²SCAN": -0.09, "RPBE": -0.06, "PBEsol": -0.07}, "initial-state_part_in_r²SCAN_eV": -0.29, "final-state_part_in_r²SCAN_eV": 0.2}], "in_r²SCAN": {"bader_charge_without_and_with_the_hole_e": [-0.02, -0.1], "moment_without_and_with_the_hole_muB": [1.5, 0.4], "correction_for_the_hole's_images_already_included_eV": 0.0}}], "agreement_of_the_functionals": {"shifts_whose_sign_they_agree_on": 6, "shifts_whose_sign_they_disagree_on": 0, "other_shifts_within_0.1_eV_of_zero_in_one_or_more": 1, "their_mean_span": "0.20 eV, or 10% of the shifts' mean size"}, "clean_face's_top_atoms'_binding_energies_in_r²SCAN_eV": ["Co bonded to 9 Co, 0.0 Å deep: 778.28", "Co bonded to 12 Co, 1.9 Å deep: 778.47"], "structure": {"about": "In Å, with z along the outward normal. The atoms with lines are numbered, and the rest of the species and the slab's nearest atoms follow.", "cell_ang": [[9.853, 0.0, 0.0], [-4.927, 8.533, 0.0], [0.0, 0.0, 21.0]], "atoms": ["S1 0.00 0.00 0.00", "O2 3.14 -1.31 -0.54", "C3 0.76 0.58 1.51", "O4 -1.23 0.95 -0.09", "O5 -0.42 -1.41 0.32", "Co6 -0.60 -1.99 -1.78", "Co7 0.72 0.15 -1.98", "H 1.65 -0.02 1.69", "H 0.03 0.45 2.31", "H 1.02 1.63 1.37", "H 3.32 -1.48 0.39", "Co 4.40 -2.04 -1.90", "Co 1.87 -2.07 -1.88", "Co 3.14 0.19 -1.87", "Co -1.89 0.17 -1.91", "Co -0.62 2.29 -1.80", "Co 1.88 0.84 -3.91", "Co 0.63 -1.30 -3.84", "Co -0.59 0.86 -3.84", "Co 1.88 2.28 -1.98", "Co -3.05 -2.00 -1.99", "Co -1.84 -4.12 -1.96", "Co 0.63 -4.12 -1.97", "Co -1.81 -1.28 -3.86", "Co -0.61 -3.40 -3.86", "Co 1.82 -6.23 -1.99", "Co -4.27 0.15 -1.99", "Co 3.11 -4.17 -1.98", "Co 3.09 -1.28 -3.84", "Co 0.62 2.97 -3.87", "Co 1.87 -3.41 -3.89", "Co -3.06 -3.42 -3.90"]}, "run_times": ["the ground state of a slab in VASP, in PBEsol and then RPBE and then r²SCAN (73 atoms): 9,850 s on 16 vCPUs (AMD EPYC).", "a core hole of a slab in VASP, in PBEsol and then RPBE and then r²SCAN, 7 runs (73 atoms): 4,129 to 7,096 s each on 16 vCPUs (AMD EPYC, Intel Xeon)."]}